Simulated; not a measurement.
{"formula": "YRh4B4", "space_group": "P4_2/nmc", "property": "Bader charges", "method": {"name": "r²SCAN, with Bader's analysis of the density", "program": "our DFT code", "known_error": "In our tests on over 100 crystals, our DFT code's and VASP's mean charges of an element differed by 0.01 e in the median, and by about 0.3 e at most, in perchlorates, where our DFT code's match a calculation with all the electrons."}, "notes": ["A Bader charge is not an oxidation state: in a salt it's usually smaller, and in an alloy it also counts how the atoms share the space.", "Our own script averages the atoms' charges, and gives any maximum of the density on a bond between two like atoms of a non-metal or metalloid to those atoms.", "Electrons between the atoms, as in an electride, count as an atom's unless the density has a maximum there.", "The remaining notes are on the crystal's structure and ground state.", "A real form can lie above another if it is made at high pressure or temperature. DFT can also misrank two forms, as r²SCAN puts rutile above anatase, and hcp Co above bcc."], "caution": "The crystal's structure or ground state is in some doubt; see the notes after the results.", "values": {"mean_charges_e": {"Y": 1.85, "Rh": -0.35, "B": -0.12}, "mean_basin_volumes_Å3": {"Y": 13.3, "Rh": 14.9, "B": 7.9}}, "structure": {"origin_choice": 2, "cell": {"a": 5.309, "c": 7.416}, "sites": [["Y", "2a", 0.75, 0.25, 0.75], ["Rh", "8g", 0.25, 0.5016, 0.6047], ["B", "8g", 0.25, 0.0799, 0.9003]], "relaxed_in": "r²SCAN", "starting_structure": "a measured one from the Crystallography Open Database"}, "ground_state": {"method": "r²SCAN", "program": "our DFT code", "energy_above_hull_meV_per_atom": 19, "magnetic_order": "none"}, "notes_on_the_results": {"notes": ["The remaining notes are on the crystal's structure and ground state.", "Another structure of this formula, one built by analogy with a form of YIr₄B₄, in space group P4_2/n, lies 13 meV per atom below the crystal."]}, "run_times": {"this_property": ["Our DFT code, r²SCAN single point with Bader charges (18 atoms, 490 k-points): 12 s on 16 vCPUs (AMD EPYC)."]}}